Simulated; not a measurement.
{"formula": "Sn7GeO16", "space_group": "Immm", "property": "a calculation that gave no result", "of": {"calculation": "a search for hops in a learned potential", "settings": {"ion": "Sn", "by": "vacancy"}}, "method": {"name": "a search for hops in a learned potential, for the crystal as relaxed in r²SCAN", "program": "UPET 0.3.1, and the DFT code"}, "notes": ["The remaining notes are on the crystal's structure and ground state.", "The gap of an oxide of Zn, Cd, In or tetravalent Sn in r²SCAN is often half the real one."], "structure": {"cell": {"a": 6.671, "b": 6.682, "c": 12.634}, "sites": [["Sn", "2a", 0, 0, 0], ["Sn", "4i", 0, 0, 0.2544], ["Sn", "4j", 0.5, 0, 0.1233], ["Sn", "4j", 0.5, 0, 0.3765], ["Ge", "2c", 0.5, 0.5, 0], ["O", "4e", 0.3035, 0, 0], ["O", "4f", 0.2051, 0.5, 0], ["O", "8l", 0, 0.1872, 0.3849], ["O", "8l", 0, 0.1944, 0.1268], ["O", "8m", 0.3064, 0, 0.2491]], "relaxed_in": "r²SCAN", "starting_structure": "an ordered model of a disordered alloy, made by putting other elements into a structure from the Materials Project or the Crystallography Open Database and relaxing it with the learned potential PET-OMat"}, "ground_state": {"method": "r²SCAN", "program": "dft", "energy_above_hull_meV_per_atom": 20, "magnetic_order": "none"}, "notes_on_the_results": {"notes": ["No barrier is given for Sn by vacancies, since the search in the learned potential failed to reach the saddle of a hop that may decide the barrier, and a second search, in PET-OMat, gave no sound path either. So DFT had no sound path to calculate. The search ran in the learned potential PET-MAD, in a supercell of 96 atoms that repeats every 9.4 Å, with the crystal's lattice held. The vacancy and its saddles were then relaxed again in a cell of 288 atoms (13.4 Å), whose energies are given. The potential has no notion of charge. The vacancy is lowest at Sn3. It is 0.07 eV higher at Sn4, 0.17 eV higher at Sn2 and 0.43 eV higher at Sn1. Energies are counted from the vacancy's lowest form. The vacancy's lowest hops are one from Sn3 to Sn3, of 3.11 Å along c, with its saddle at 2.23 eV; one from Sn4 to Sn4, of 3.12 Å along c, at 2.27 eV; one from Sn3 to Sn4, of 4.72 Å along ⟨110⟩, at 2.48 eV; one from Sn4 to Sn2, of 3.67 Å in the ac plane, at 2.75 eV; one from Sn3 to Sn2, of 3.68 Å in the bc plane, at 2.77 eV. Of 12 candidate hops, 9 were followed to a saddle. As the potential relaxes them, without DFT, the hops that it followed to a saddle cross the crystal in the ab plane at 2.48 eV, which is at best an upper limit. That figure doesn't count as a value. Halfway along, and roughly relaxed by the potential in the smaller cell, one hop whose saddle wasn't reached lies at 2.66 eV. The search broke down there, so that is no result. Its band had its highest image at 4.01 eV when given up, which is no result either. The search was then repeated with PET-OMat as the potential. As the potential relaxes them, without DFT, the hops that it followed to a saddle cross the crystal in the ab plane at 2.27 eV, which is at best an upper limit. That figure doesn't count as a value. Halfway along, and roughly relaxed by the potential in the smaller cell, one hop whose saddle wasn't reached lies at 2.00 eV. The search broke down there, so that is no result. Its band had its highest image at 7.04 eV when given up, which is no result either. Every barrier, place, length and energy here, but the perfect crystal's, comes from structures that the learned potential relaxed and DFT didn't. Fixed settings of the search for hops, unless a run says otherwise: BFGS relaxes the defect's forms to 0.015 eV/Å or for 150 steps, whichever comes first. A band starts with 5 to 9 images between its ends, and has springs of 1 eV/Å² and the improved tangent. FIRE moves it to 0.3 eV/Å or for 25 steps, and then, with its top image climbing and looser limits for the others, to 0.04 eV/Å or for 80 steps. A band that passes a resting place is split there. A top image that hasn't settled is then moved on its own, by BFGS. A hop is given up if its ends relax to other places, if over 0.12 eV/Å is left on its top image, or if an atom jumps over 2.2 Å between images. In a larger cell BFGS relaxes each form and saddle to 0.01 eV/Å or for 110 steps, with a saddle kept from moving along its band. Any band still running 120 minutes into the search is stopped, and so is any relaxation at 180 minutes. Within one search, any second potential only recalculates the energies, with no atom moved, and its figures aren't given here."]}, "run_times": {"this_calculation": ["The learned potential PET-MAD, relaxations and nudged elastic bands for a vacancy's hops (95 atoms, at least 9 paths, minima and saddles relaxed again with 287 atoms): 39 min on 16 vCPUs (Intel Xeon).", "The learned potential PET-OMat, relaxations and nudged elastic bands for a vacancy's hops (95 atoms, at least 10 paths, minima and saddles relaxed again with 287 atoms): 38 min on 16 vCPUs (AMD EPYC).", "Together these used 20 vCPU-hours."]}}